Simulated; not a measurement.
{"formula": "C3H5N7O2", "space_group": "Cc", "property": "effective masses", "method": {"name": "r²SCAN+rVV10 without spin–orbit coupling or phonons, as the bare bands' conductivity masses, averaged over each edge's carriers at 300 K", "program": "The DFT code and BoltzTraP2 26.3.1"}, "notes": ["A carrier's mass is the harmonic mean over directions.", "The distance to the next band is the least at one k-point, among the states within 0.1 eV of the edge.", "Values are capped at 50 mₑ. A heavier mass is only rough, and the interpolation's noise can make it far too light.", "Coordinates of k are in the reciprocal axes of the conventional cell.", "The remaining notes are on the crystal's structure and ground state.", "In a crystal of molecules, the gap in r²SCAN+rVV10 was typically 35 to 45% narrower than by G₀W₀ in our tests."], "values": {"electron_mass_mₑ": 7.0, "electron_masses_by_direction_mₑ": {"at 7° from a": 3.0, "at 7° from the normal to the ab plane": 11, "along b": "over 50"}, "electron_density_of_states_mass_mₑ": 6.3, "effective_density_of_conduction_states_at_300_K_per_cm3": 4e+20, "conduction_bottom_at": "zone-boundary point k = (0, 1, 0)", "distance_to_the_next_conduction_band_eV": 0.0, "hole_mass_mₑ": 8.6, "hole_masses_by_direction_mₑ": {"at 2° from a": 3.6, "at 2° from the normal to the ab plane": 15, "along b": "over 50"}, "hole_density_of_states_mass_mₑ": 10, "effective_density_of_valence_states_at_300_K_per_cm3": 8.1e+20, "valence_top_at": "zone-boundary point k = (0.5, 0.5, −0.5)", "distance_to_the_next_valence_band_eV": 0.0}, "structure": {"cell": {"a": 3.542, "b": 25.042, "c": 7.291, "beta": 101.97}, "sites": [["C", "4a", 0, 0.1275, 0], ["C", "4a", 0.0697, 0.1624, 0.8545], ["C", "4a", 0.1497, 0.2328, 0.7172], ["H", "4a", 0.1668, 0.4295, 0.9575], ["H", "4a", 0.1895, 0.2733, 0.673], ["H", "4a", 0.2657, 0.4605, 0.1696], ["H", "4a", 0.3756, 0.078, 0.6087], ["H", "4a", 0.395, 0.018, 0.4992], ["O", "4a", 0.1628, 0.0429, 0.8847], ["O", "4a", 0.215, 0.1931, 0.6062], ["N", "4a", 0.0497, 0.4488, 0.0584], ["N", "4a", 0.0546, 0.074, 0.0057], ["N", "4a", 0.0564, 0.2168, 0.8713], ["N", "4a", 0.1611, 0.1456, 0.6986], ["N", "4a", 0.3742, 0.4023, 0.7531], ["N", "4a", 0.3867, 0.3577, 0.6558], ["N", "4a", 0.4743, 0.4442, 0.665]], "relaxed_in": "r²SCAN+rVV10", "starting_structure": "a measured one from the Crystallography Open Database"}, "ground_state": {"method": "r²SCAN+rVV10", "program": "dft", "energy_above_hull_meV_per_atom": 392, "magnetic_order": "none"}, "notes_on_the_results": {"notes": ["Electrons, whose edge lies at the zone-boundary point k = (0, 1, 0): 2.97 mₑ at 7° from a, 11.1 at 7° from the normal to the ab plane and 400 along b, with a harmonic mean of 6.98. Their density-of-states mass, with all bands and valleys, is 6.33 mₑ. At the edge's own wavevector, the next band lies 0.07 eV higher. Among the states within 0.1 eV of the edge, that vertical distance falls to zero.", "Holes, whose edge lies at the zone-boundary point k = (0.5, 0.5, −0.5): 3.61 mₑ at 2° from a, 14.8 at 2° from the normal to the ab plane and 300 along b, with a harmonic mean of 8.62. Their density-of-states mass, with all bands and valleys, is 10.1 mₑ. At the edge's own wavevector, the next band lies 0.01 eV lower. Among the states within 0.1 eV of the edge, that vertical distance falls to zero."], "on_the_method": {"known_error": "We have no test on crystals of molecules or on bands as narrow as its electrons' and holes', whose masses depend strongly on the functional, and whose real carriers often hop as small polarons."}}, "run_times": {"this_property": ["r²SCAN+rVV10 single point with band energies, 5 runs (34 atoms, 48 k-points): from 11 s (bands at 1 k-point) to 32 s (bands at 320 k-points) on 16 vCPUs (AMD EPYC), summing to 1.9 min.", "BoltzTraP2, band interpolation and Boltzmann transport (34 atoms, 4 bands, 333 irreducible k-points): 4 s on 4 vCPUs (AMD EPYC).", "Together these used 30 vCPU-minutes."]}}